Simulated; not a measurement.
{"formula": "C6H8O4", "space_group": "P-1", "property": "relaxed structure and formation energy", "method": {"name": "r²SCAN+rVV10", "program": "dft", "known_error": "On molecular and organic crystals with hydrogen in our tests, none with a Hubbard U, it put 14 formation energies 0.1 eV per atom below their measured enthalpies, and made volumes 5% too small, on average. Its competing phases and elements may have used any of our builds. Put on one zero, their energies agreed within 0.13 meV per atom in nine of ten, but about one magnetic run in fifty ended in another state."}, "notes": ["The hull is built from a list of measured and predicted phases of these elements, in the same method. Most of those were relaxed by a learned potential and then loosely by DFT, which in a few left the potential's cell as it was.", "The formation energy leaves out zero-point energy, which matters with so much hydrogen.", "The cohesive energy is relative to free atoms, and not to free molecules.", "An organic compound can lie far above the hull and still keep, since its bonds change only over high barriers.", "A label such as C1 counts that element's sites, in the structure's order.", "The formation energy is relative to graphite, H₂ molecules and O₂ molecules.", "In a crystal of molecules, the gap in r²SCAN+rVV10 was typically 35 to 45% narrower than by G₀W₀ in our tests."], "values": {"formation_energy_eV_per_atom": -0.465, "energy_above_hull_meV_per_atom": 246, "cohesive_energy_eV_per_atom": 4.71, "band_gap_eV": 3.42, "gap_is_direct": true, "least_direct_gap_eV": 3.42, "density_g_per_cm3": 1.55, "volume_Å3_per_atom": 8.6, "magnetic_order": "none", "dimensions_of_bonding": 0, "is_polar": false, "nearest_neighbours_Å": {"C–H": 1.08, "C–O": 1.21}, "neighbours": {"C1": "2 O at 1.21 and 1.34 Å (124° apart) and 1 C at 1.47 Å", "C2": "1 H at 1.08 Å and 2 C at 1.33 and 1.47 Å (C–C–C 121°)", "C3": "3 H at 1.09 Å and 1 O at 1.44 Å", "H1, H2, H3 and H4": "1 C at 1.08 to 1.09 Å", "O1": "1 C at 1.21 Å", "O2": "2 C at 1.34 and 1.44 Å (115° apart)"}, "lowest_mixture_of_other_formulas": [{"formula": "H2O", "space_group": "R-3", "share_of_atoms": 0.667, "formation_energy_eV_per_atom": -1.067, "structure_is_from": "the Materials Project"}, {"formula": "C", "share_of_atoms": 0.333}], "energy_above_that_mixture_meV_per_atom": 246}, "measured": ["Measured at 150 K: a = 3.868 Å, b = 5.643 Å, c = 8.364 Å, α = 100.84°, β = 100.29° and γ = 105.71° (Kooijman et al., Acta Crystallographica E, 2004; COD 2203632). The relaxed volume is 7.5% smaller. In the measured cell, the relaxed fractional coordinates put every atom but H within 0.12 Å of its measured place, and every H within 0.25 Å. A measured place of H is often rough, above all where it was found with X-rays, which hardly see H and put it too near the atom that it is bonded to.", "Measured: volume 9.30 Å³/atom (150 K, diffraction)."], "structure": {"cell": {"a": 3.706, "b": 5.499, "c": 8.214, "alpha": 101.32, "beta": 101.84, "gamma": 102.47}, "sites": [["C", "2i", 0.1003, 0.3026, 0.1797], ["C", "2i", 0.0994, 0.1231, 0.0204], ["C", "2i", 0.3283, 0.7314, 0.3449], ["H", "2i", 0.0441, 0.7376, 0.3577], ["H", "2i", 0.2657, 0.1985, 0.9385], ["H", "2i", 0.4819, 0.683, 0.4568], ["H", "2i", 0.4851, 0.9125, 0.3289], ["O", "2i", 0.0591, 0.7545, 0.7125], ["O", "2i", 0.3018, 0.5414, 0.1908]], "relaxed_in": "r²SCAN+rVV10", "before_relaxation": {"source": "a measured one from the Crystallography Open Database", "space_group": "P-1", "cell": {"a": 3.868, "b": 5.643, "c": 8.364, "alpha": 100.84, "beta": 100.29, "gamma": 105.71}, "sites": [["C", "2i", 0.0935, 0.2914, 0.1797], ["C", "2i", 0.0993, 0.1212, 0.0218], ["C", "2i", 0.3066, 0.7139, 0.345], ["H", "2i", 0.062, 0.717, 0.346], ["H", "2i", 0.25, 0.201, 0.956], ["H", "2i", 0.417, 0.672, 0.44], ["H", "2i", 0.461, 0.873, 0.338], ["O", "2i", 0.0683, 0.7762, 0.7184], ["O", "2i", 0.2939, 0.5316, 0.1945]]}}, "notes_on_the_results": {"notes": ["DFT reaches this structure both by itself and after a learned potential has taken the relaxation's first steps. No distortion of lower symmetry was looked for, except any that an order of spins or orbitals brings, so the crystal may be unstable against one.", "Its volume ends 8% smaller than in the measured structure from which it began. The calculation leaves out thermal and zero-point expansion.", "The strongest bonds, judged by their lengths, form separate C₆H₈O₄ groups, and the shortest contact between those is H–H at 2.28 Å. Between atoms other than H it is C–O at 3.16 Å.", "Another structure of this formula, a measured one (COD 2016736) in space group P2_1/c, made of separate C₆H₈O₄ molecules whose atoms are bonded differently, lies 78 meV per atom below the crystal. That structure has a formation energy of −0.543 eV per atom and 8.4 Å³ per atom, and is listed with 36 atoms in its primitive cell. On its own mesh of k-points, that structure's gap is 4.7 eV in r²SCAN+rVV10.", "No moments survive from a start with parallel spins.", "The band gap is direct, at the zone-boundary point k = (0, 0.5, −0.5). Here k is in the reciprocal axes of the conventional cell."]}, "run_times": {"relaxation_and_ground_state": ["r²SCAN+rVV10 single point, 2 runs (18 atoms, 64 k-points, spin-polarised): 7 to 8 s each on 16 vCPUs (AMD EPYC).", "r²SCAN+rVV10 relaxation, 5 runs (18 atoms): from 7 s (72 k-points, 2 steps) to 16 s (64 k-points, 15 steps) on 16 vCPUs (AMD EPYC), summing to 59 s.", "r²SCAN+rVV10 single point with band energies, 3 runs (18 atoms, 72 k-points): from 5 s (bands at 39 k-points) to 7 s (bands at 251 k-points) on 16 vCPUs, summing to 18 s.", "Together these used 25 vCPU-minutes."]}}